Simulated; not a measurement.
{"formula": "Rb3AgPu2S6", "space_group": "C2/m", "property": "band gap", "method": {"name": "HSE06, without phonons or spin–orbit coupling", "program": "dft", "known_error": "We have no test on such magnets, and in our tests on four magnetic dioxides of actinides HSE06 missed the measured gap by 0.3 eV on average."}, "notes": ["Whether the gap is direct is judged in the zone of the magnetic cell, which is twice as large as the crystal's primitive cell and folds its bands.", "Spin–orbit coupling, which is left out, splits a partly filled f shell, and may change this gap markedly.", "The remaining notes are on the crystal's structure and ground state.", "A partly filled 5f shell has several states in r²SCAN, and a calculation can end in one that is up to 0.1 eV per atom above the lowest, with another gap and another ranking of the magnetic orders.", "r²SCAN puts the filled 5f levels of plutonium too high and the empty ones too low, so the real gap may be much wider than r²SCAN's.", "r²SCAN+rVV10 can choose the wrong magnetic order, or give one to a crystal that really has none."], "caution": "The crystal's structure or ground state is in some doubt; see the notes after the results.", "structure": {"cell": {"a": 6.927, "b": 12.279, "c": 7.919, "beta": 107.17}, "sites": [["Rb", "2a", 0, 0, 0], ["Rb", "4g", 0, 0.3443, 0], ["Ag", "2d", 0, 0.5, 0.5], ["Pu", "4h", 0, 0.1664, 0.5], ["S", "4i", 0.2156, 0, 0.6899], ["S", "8j", 0.2417, 0.3222, 0.6965]], "relaxed_in": "r²SCAN+rVV10", "starting_structure": "a calculated one from the Alexandria database"}, "values": {"band_gap_eV": 1.37, "gap_type": "indirect, but nearly direct", "least_direct_gap_eV": 1.39, "band_gap_with_spin_orbit_eV": null}, "ground_state": {"method": "r²SCAN+rVV10", "program": "dft", "energy_above_hull_meV_per_atom": 45, "band_gap_eV": 0.54, "band_gap_with_spin_orbit_eV": 0.5, "magnetic_order": "antiferromagnetic"}, "notes_on_the_results": {"notes": ["HSE06 with spin–orbit coupling isn't set up here for magnets. The change that the coupling makes in r²SCAN+rVV10 would leave a gap of 1.33 eV, but what it does to this partly filled shell there needn't hold in HSE06.", "The remaining notes are on the crystal's structure and ground state.", "The ground state's moments on plutonium are the spins alone, without the orbital moments that spin–orbit coupling brings. The real moments on plutonium, and their order, may be quite different, or they may vanish."]}, "run_times": {"this_property": ["HSE06 single point with band energies (24 atoms, 12 k-points, bands at 8 k-points, spin-polarised): 14 min on 32 vCPUs (Intel Xeon).", "PBEsol+U single point, 2 runs (24 atoms, 6 k-points, spin-polarised): 20 s to 5.7 min each on 4 vCPUs (Intel Xeon).", "PBEsol+U search for the lowest filling of the orbitals (24 atoms, 6 k-points, spin-polarised, light settings): 18 min on 4 vCPUs (Intel Xeon).", "HSE06 single point with band energies, with its SCF unconverged, 2 runs (24 atoms, 12 k-points, bands at 8 k-points, spin-polarised): 3.7 to 6.6 min each on 32 vCPUs (Intel Xeon).", "Together these used 14 vCPU-hours."]}}